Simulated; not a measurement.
{"formula": "Na2SrThBr8", "space_group": "P2/m", "property": "refractive index and optical absorption", "method": {"name": "r²SCAN+rVV10 by independent particles, moved to HSE06's gap, without excitons, local fields, phonons or spin–orbit coupling", "program": "dft", "known_error": "In our tests on 54 crystals with direct gaps over 1.2 eV, it missed the refractive index measured below the gap by 3% on average, while Abbe numbers were about a quarter too high, and absorption near the edge was often only half the measured."}, "notes": ["The onsets rest on HSE06's gap, which is too narrow in such halides, and leave out excitons, which lower a real edge and so take back part of that error. In our tests on five, that gap lay from 1.5 eV under the measured edge of absorption to 0.3 above it.", "Coordinates of k are in the reciprocal axes of the conventional cell.", "The remaining notes are on the crystal's structure and ground state.", "The gap of a halide in r²SCAN+rVV10 is typically 25 to 35% too narrow, by our tests.", "With spin–orbit coupling a gap in r²SCAN+rVV10 is usually too narrow, so it needn't be nearer the real one than the gap without."], "caution": "Some of these results are doubtful; see the notes after them.", "structure": {"cell": {"a": 6.624, "b": 8.941, "c": 6.95, "beta": 91.86}, "sites": [["Na", "2i", 0, 0.2374, 0], ["Sr", "1g", 0.5, 0, 0.5], ["Th", "1h", 0.5, 0.5, 0.5], ["Br", "2m", 0.2381, 0, 0.1543], ["Br", "2n", 0.2455, 0.5, 0.1643], ["Br", "4o", 0.2568, 0.269, 0.6551]], "relaxed_in": "r²SCAN+rVV10", "starting_structure": "a calculated one from the Alexandria database"}, "values": {"refractive_index_at_long_wavelengths": 1.77, "electronic_permittivity": 3.13, "refractive_index_at_589_nm": 1.8, "refractive_index_at_589_nm_by_polarisation": {"at 37° from a": 1.78, "along b": 1.81, "at 39° from c": 1.82}, "birefringence_at_long_wavelengths": 0.034, "birefringence_at_589_nm": 0.038, "abbe_number": 30, "onset_of_direct_absorption_at_1_per_μm_eV": 4.69, "onset_above_band_gap_eV": 0.29, "onset_of_direct_absorption_at_10_per_μm_eV": 5.43, "direct_absorption_at_589_nm_per_μm": 0, "efficiency_of_an_ideal_solar_cell_0.5_μm_thick_by_direct_absorption_percent": 0.0}, "ground_state": {"method": "r²SCAN+rVV10", "program": "dft", "energy_above_hull_meV_per_atom": 67, "magnetic_order": "none"}, "notes_on_the_results": {"notes": ["Every transition is moved up by 0.84 eV, which makes the least direct gap 4.39 eV, as in HSE06. That is also its band gap.", "The transition across r²SCAN+rVV10's least direct gap, at the zone-boundary point k = (0.5, 0, 0), is forbidden or nearly so: its Kane energy 2|p|²/m is under 0.01 eV. The first transition at that point whose mean Kane energy is 1 eV or more lies 1.80 eV higher.", "Some polarisation reaches 1 per μm at 4.55 eV, and at 4.72 eV all of them do, a spread of 0.17 eV. The first polarisation lies along b and the last at 40° from c, 90° apart.", "Up to 11 eV, the mean ε₂, smoothed by 0.1 eV, has peaks of 1.9 at 5.7 eV, 4.1 at 6.4 eV, 3.7 at 7.7 eV and 4.8 at 9.5 eV.", "Spin–orbit coupling, which is left out, narrows the least direct gap by 0.08 eV, and may move the onsets by as much."]}, "run_times": {"this_property": ["HSE06 single point with band energies (12 atoms, 16 k-points, bands at 4 k-points): 18 s on 16 vCPUs (Intel Xeon).", "r²SCAN+rVV10 single point with independent-particle optics (12 atoms, 48 k-points, 24-point k-mesh for the optics, 136 bands, k·p interpolation between the k-points): 2.8 min on 4 vCPUs (Intel Xeon).", "r²SCAN+rVV10 single point with independent-particle optics (12 atoms, 48 k-points, 1 k-point for the optics, 51 empty bands): 60 s on 4 vCPUs (Intel Xeon).", "Together these used 20 vCPU-minutes."]}}